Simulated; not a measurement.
{"formula": "Y5Ni2Te", "space_group": "I4/mcm", "property": "electric field gradients and quadrupole couplings", "method": {"name": "r²SCAN", "program": "our DFT code", "known_error": "In our tests on 74 crystals, 83 quadrupole couplings of various elements lay typically 10% from the measured ones, and within 25% four times in five, though small ones can be far off."}, "notes": ["The gradients are for atoms at rest. Vzz is the tensor's principal value of largest size. A coupling is the size of eQVzz/h, for the isotope's tabulated quadrupole moment Q (Stone, IAEA, INDC(NDS)-0833, 2021). A site's number counts its element's sites in the structure's order.", "Spin–orbit coupling is left out, which can move the gradients at and beside Te. In our tests it moved some heavy elements' by next to nothing, and Bi's in Bi₂Se₃ by over half.", "The gradient at Ni is less sure than the known error says. In our repeats of gradients over 0.3 × 10²¹ V/m² that passed our other checks, our DFT code's and VASP's sizes differed by over a quarter at 17 of 48 sites of Ni and 12 of 44 of Ir, against 4% of all others."], "caution": "Some of these results are doubtful; see the notes after them.", "values": {"sites": {"Y1": {"Vzz_1e21_V_per_m2": 11.3, "asymmetry": 0.0}, "Y2": {"Vzz_1e21_V_per_m2": 3.46, "asymmetry": 0.88}, "Ni": {"Vzz_1e21_V_per_m2": -1.97, "asymmetry": 0.53, "Vzz_axis": "at right angles to c (towards a neighbouring Ni)", "isotope": "61Ni", "quadrupole_coupling_size_MHz": 7.72, "highest_NQR_line_MHz": 4.04}, "Te": {"Vzz_1e21_V_per_m2": 3.92, "asymmetry": 0.0}}}, "structure": {"cell": {"a": 7.712, "c": 13.194}, "sites": [["Y", "4c", 0, 0, 0], ["Y", "16l", 0.1544, 0.6544, 0.1352], ["Ni", "8h", 0.3656, 0.8656, 0], ["Te", "4a", 0, 0, 0.25]], "relaxed_in": "r²SCAN", "starting_structure": "a calculated one from the Alexandria database"}, "ground_state": {"method": "r²SCAN", "program": "our DFT code", "energy_above_hull_meV_per_atom": 22, "magnetic_order": "none"}, "notes_on_the_results": {"notes": ["By Löwdin's projections, Ni's d orbitals hold 8.85 electrons, and dxy + dx²−y² − (dxz + dyz)/2 − dz² is −0.01, with z along the axis of Vzz. These counts move charge from anions to cations, so they compare only between sites with like neighbours, and to about 0.03 electron. A positive imbalance makes Vzz more positive, but uneven p orbitals, which aren't counted, often outweigh it.", "At Y1, Y2 and Te, a coarser mesh of k-points may change the gradient by up to a quarter, or by 0.04 × 10²¹ V/m² where it is small.", "Where the asymmetry is near 1, Vzz's sign and axis say little."]}, "run_times": {"this_property": ["Our DFT code, r²SCAN single point with electric field gradients (16 atoms, 600 k-points): 21 s on 16 vCPUs (Intel Xeon).", "Our DFT code, r²SCAN single point with electric field gradients (16 atoms, 245 k-points): 44 s on 4 vCPUs (Intel Xeon).", "Our DFT code, r²SCAN single point (16 atoms, 245 k-points): 66 s on 4 vCPUs (Intel Xeon).", "Together these used 13 vCPU-minutes."]}}